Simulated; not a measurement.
{"formula": "CsCuAlF6", "space_group": "Imma", "property": "magnetic ground state among collinear orders", "method": {"name": "r²SCAN", "program": "dft", "known_error": "On insulators without a U in our tests, it told rightly whether a magnet has a net moment or is an antiferromagnet in 124 of 135, missed measured ordered moments by 0.4 μB on average, and gave an order to 9 of 22 that really have none. Its competing phases and elements may have used any of our builds. Put on one zero, their energies agreed within 0.13 meV per atom in nine of ten, but about one magnetic run in fifty ended in another state."}, "notes": ["The moments are spins alone, and a site's is that within a sphere whose radius is about 0.4 of its atom's shortest bond."], "caution": "Some of these results are doubtful; see the notes after them.", "structure": {"cell": {"a": 7.027, "b": 7.148, "c": 10.267}, "sites": [["Cs", "4e", 0, 0.25, 0.6306], ["Cu", "4c", 0.25, 0.25, 0.25], ["Al", "4a", 0, 0, 0], ["F", "4e", 0, 0.25, 0.3192], ["F", "4e", 0, 0.25, 0.957], ["F", "16j", 0.1812, 0.0376, 0.1198]], "relaxed_in": "r²SCAN", "starting_structure": "a calculated one from the Materials Project"}, "values": {"magnetic_order": "antiferromagnetic", "kind_of_order_is_decided_in_this_method": true, "net_moment_μB_per_formula_unit": 0.0, "site_moments_μB": {"Cu": [0.78, -0.78]}, "list_of_orders": [{"order": "spins opposed in all of the Cu–Cu pairs at 3.51 Å, none at 6.25 Å and none at 7.15 Å", "energy_meV_per_magnetic_atom": -23}, {"order": "spins opposed in all of the Cu–Cu pairs at 3.51 Å, half at 6.25 Å and all at 7.15 Å", "energy_meV_per_magnetic_atom": -23}, {"order": "the ground state's order (spins opposed in all of the Cu–Cu pairs at 3.51 Å, all at 6.25 Å and none at 7.15 Å)", "energy_meV_per_magnetic_atom": -23}, {"order": "spins opposed in half of the Cu–Cu pairs at 3.51 Å, half at 6.25 Å and all at 7.15 Å", "energy_meV_per_magnetic_atom": -11.5}, {"order": "parallel spins", "energy_meV_per_magnetic_atom": 0}]}, "ground_state": {"method": "r²SCAN", "program": "dft", "energy_above_hull_meV_per_atom": 0}, "notes_on_the_results": {"notes": ["By their coarse meshes of k-points, the list's energies can be several meV off.", "Spins are opposed in all of the Cu–Cu pairs at 3.51 Å. The spins form alternating (101) layers, 2.9 Å apart.", "This is the lowest state found from nine collinear starts. The list's distances and energies, per Cu, are from rougher runs with fewer k-points, on the structure relaxed from parallel spins. With the two compared states relaxed and with the full k-points, this state lies 24 meV per Cu below parallel spins. The order that is lowest in the list has no final run to set against this one, so the pattern of the opposed spins is in doubt. The list leaves out further states, from −11.5 up.", "Without a U, the gap in r²SCAN of a compound with moments on an open d shell can be several times too narrow."]}}